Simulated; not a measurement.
{"formula": "Ba2GaSe4", "space_group": "P2_1/c", "property": "the gap and the moments in a hybrid functional", "method": {"name": "a hybrid functional, starting from the crystal as relaxed in r²SCAN+rVV10", "program": "dft", "settings": {"hybrid": "r2SCANh"}, "run_in": "r²SCANh", "as_run": ["The DFT code calculated the crystal as relaxed in r²SCAN+rVV10, with no atom moved, in r²SCANh, which has 10% exact exchange at every range, with the rest of exchange and correlation from r²SCAN."], "in_general": "Bands and any moments are made self-consistent in the hybrid from the ground state's magnetic order, with atoms held and without spin–orbit coupling. The less a crystal screens, the more exact exchange it needs. In our tests against 125 nonmagnetic solids' measured gaps, HSE06 was mostly nearer where PBE0 gave under 5 eV, which averaged 0.5 too wide. PBE0 was nearer above. Beyond 6.5 eV both fell short. The DFT code gives the levels and the moments, and our own scripts find the band edges among them."}, "notes": ["The DFT code calculated the crystal as relaxed in r²SCAN+rVV10, with no atom moved, in r²SCANh, which has 10% exact exchange at every range, with the rest of exchange and correlation from r²SCAN."], "values": {"band_gap_by_r²SCANh_in_eV": 1.89}, "structure": {"cell": {"a": 13.229, "b": 6.438, "c": 20.62, "beta": 104.36}, "sites": [["Ba", "4e", 0.0264, 0.2316, 0.1873], ["Ba", "4e", 0.1188, 0.2373, 0.4621], ["Ba", "4e", 0.3534, 0.7437, 0.451], ["Ba", "4e", 0.3929, 0.2353, 0.2839], ["Ga", "4e", 0.1964, 0.6826, 0.6], ["Ga", "4e", 0.3858, 0.1767, 0.5982], ["Se", "4e", 0.0809, 0.7264, 0.1653], ["Se", "4e", 0.1092, 0.7355, 0.4823], ["Se", "4e", 0.1868, 0.049, 0.3255], ["Se", "4e", 0.1879, 0.0795, 0.8248], ["Se", "4e", 0.2289, 0.1893, 0.1261], ["Se", "4e", 0.3727, 0.6953, 0.1161], ["Se", "4e", 0.3844, 0.2461, 0.4852], ["Se", "4e", 0.4571, 0.7354, 0.3214]], "relaxed_in": "r²SCAN+rVV10", "starting_structure": "a calculated one from the Materials Project"}, "notes_on_the_results": {"notes": ["Band gap (r²SCANh): 1.89 eV, direct, at the zone-boundary point k = (0, 0.5, 0). r²SCAN+rVV10's own gap is 1.29 eV, and direct. Here k is in the reciprocal axes of the conventional cell."]}, "run_times": {"this_calculation": ["r²SCANh single point with band energies (56 atoms, 4 k-points, bands at 1 k-point): 63 s on 32 vCPUs (AMD EPYC)."]}}